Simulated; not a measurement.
{"formula": "Na4MgNp3N8", "space_group": "R-3m", "property": "effective masses", "method": {"name": "r²SCAN without spin–orbit coupling or phonons, as the bare bands' conductivity masses, averaged over each edge's carriers at 300 K", "program": "The DFT code and BoltzTraP2 26.3.1"}, "notes": ["A carrier's mass is the harmonic mean over directions.", "The distance to the next band is the least at one k-point, among the states within 0.1 eV of the edge.", "The masses are averaged over magnetic domains.", "A density-of-states mass is that of one band with both spins which would hold as many carriers.", "The moments are held in their order, which a real crystal may have lost at 300 K. Another order, even of nearly the same energy, can halve or double a heavy mass.", "The calculated cell is nearly 4 copies of a smaller one. That folds the bands, so the next band can be the same one, brought from another wavevector.", "In reality an actinide's 5f bands are much changed by spin–orbit coupling and by correlation, which are left out, so the figures for any edge that is made of them are only a rough guide.", "The remaining notes are on the crystal's structure and ground state.", "A partly filled 5f shell has several states in r²SCAN, and a calculation can end in one that is up to 0.1 eV per atom above the lowest, with another gap and another ranking of the magnetic orders.", "The ground state's moments on neptunium are the spins alone, without the orbital moments that spin–orbit coupling brings. The real moments on neptunium, and their order, may be quite different, or they may vanish.", "r²SCAN puts the filled 5f levels of neptunium too high and the empty ones too low, so the real gap may be much wider than r²SCAN's.", "With spin–orbit coupling a gap in r²SCAN is usually too narrow, so it needn't be nearer the real one than the gap without.", "r²SCAN can choose the wrong magnetic order, or give one to a crystal that really has none."], "caution": "Some of these results are doubtful; see the notes after them.", "structure": {"cell": {"a": 6.779, "c": 16.707}, "sites": [["Na", "3a", 0, 0, 0], ["Na", "9e", 0.5, 0, 0], ["Mg", "3b", 0, 0, 0.5], ["Np", "9d", 0.5, 0, 0.5], ["N", "6c", 0, 0, 0.2304], ["N", "18h", 0.1543, 0.8457, 0.1055]], "relaxed_in": "r²SCAN", "starting_structure": "a calculated one from the Alexandria database"}, "values": {"electron_mass_mₑ": 3.8, "electron_masses_by_direction_mₑ": {"in the ab plane": 2.6, "along c": 40}, "electron_density_of_states_mass_mₑ": 4.5, "effective_density_of_conduction_states_at_300_K_per_cm3": 2.4e+20, "distance_to_the_next_conduction_band_of_its_spin_eV": 0.03, "distance_to_the_conduction_bottom_of_the_other_spin_eV": 0.16, "hole_mass_mₑ": 17, "hole_masses_by_direction_mₑ": {"in the ab plane": 16, "along c": 23}, "hole_density_of_states_mass_mₑ": 9.4, "effective_density_of_valence_states_at_300_K_per_cm3": 7.2e+20, "distance_to_the_next_valence_band_of_its_spin_eV": 0.06, "distance_to_the_valence_top_of_the_other_spin_eV": 0.1}, "ground_state": {"method": "r²SCAN", "program": "dft", "energy_above_hull_meV_per_atom": 24, "magnetic_order": "ferrimagnetic", "kind_of_order_is_decided_in_this_method": false}, "notes_on_the_results": {"notes": ["The gap of these bands, 1.02 eV, is well under HSE06's, 2.18, so their edges may be other states than the real ones, or have other shapes.", "The remaining notes are on the crystal's structure and ground state.", "The magnetic order is undecided, since the lowest states are too close to rank with confidence."], "on_the_method": {"known_error": "We have no test on magnets or on bands as narrow as its electrons' and holes', whose masses depend strongly on the functional, and whose real carriers often hop as small polarons."}}, "run_times": {"this_property": ["r²SCAN single point with band energies, 5 runs (16 atoms, 6×6×6 k-mesh, spin-polarised): from 42 s (bands at 292 k-points) to 2.3 min (bands at 320 k-points) on 16 vCPUs, summing to 6.8 min.", "BoltzTraP2, band interpolation and Boltzmann transport (16 atoms, 14 bands, 468 irreducible k-points): 8 s on 4 vCPUs (AMD EPYC).", "Together these used 1.8 vCPU-hours."]}}